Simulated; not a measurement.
{"step": "CH2NH* → CH2N* + H*", "face": "CoSi₂(110)", "about": "Part of a network of reactions for the thermal atomic layer deposition of CoSi2 on itself. The slab was cut from the crystal at rev-vdW-DF2's lattice (a = 5.349 Å), and is 7.6 Å thick, with its lowest 60% of atoms held and Co and Si outermost. In rev-vdW-DF2 its surface energy is 16% above that of the lowest face that was tried, (111), at chemical potentials midway between those of the film's equilibria with its two neighbouring solids. In rev-vdW-DF2's tests of this slab with Cl, CO and an adatom, a finer k-mesh than the energies' moved an energy of adsorption by up to 0.03 eV (1.8%), a wider cell (where the site was the same) by 0.02 eV (1.3%), and more held layers by 0.03 eV (1.8%), where the percentages are of those energies' mean size.", "method": "Plane-wave PAW DFT in our DFT code. rev-vdW-DF2 made the structures and vibrations, from starts that learned potentials proposed, and r²SCAN+rVV10, optB88-vdW and RPBE are single points on those structures. optB88-vdW is close kin to rev-vdW-DF2, so their agreement shows little, and RPBE has no dispersion, so it binds large fragments too weakly. A star marks what is adsorbed. Each fragment is alone in its cell on a clean face, where a film that grows is crowded and rough. Energies are electronic, with no zero-point energy unless they say so. The slab is Co30Si60, with its lowest 54 atoms held, in a cell of 1.21 nm² by 22.5 Å, with a dipole correction. Its k-mesh is 2×2 shifted for structures and 3×3 shifted for energies, which are extrapolated from a Gaussian smearing of 0.2 eV. Each energy had a search for lower electronic states. rev-vdW-DF2's also tested for a magnet, and the other methods have spin only where it found one. Wavenumbers are with the slab held still, so by the reduced mass the stretch of a bond to one of its atoms is too low, by up to about half where that atom is much the lighter. Reactants and products are each at their lowest found, and apart, from runs that aren't among those timed here. Free molecules and solids were relaxed in rev-vdW-DF2 too, in cells and meshes of their own, and each method has one cutoff for them and the slab. Atoms count as bonded within 1.22 times the sum of their covalent radii plus 0.1 Å, and hollows of different stacking aren't told apart.", "search": "The learned potential PET-MAD began 18 scans and 40 guesses with the bonds half made, and refined the lowest, which it also tried at 24 other places. Another learned potential climbed from 32 copies of the lowest tops. DFT tried 4 of the lowest paths, and a lower one may exist. Moves between sites and conformers are taken to be faster than the step. One calculator jumped between all these structures, which is the likely cause of any warning on its trajectory's energy.", "known_errors": ["Against 15 barriers of small molecules on Ru, Rh, Ir and NiAl, derived from measurements (three are those of functionals that match molecular beams, one of them RPBE), the mean absolute error was 0.41 eV (46% of the mean size) in rev-vdW-DF2, 0.50 (55%) in r²SCAN+rVV10, 0.35 (39%) in optB88-vdW and 0.16 (18%) in RPBE. On average rev-vdW-DF2 put the 7 from the gas 0.56 eV (77%) too low, the 5 splittings on the surface 0.29 eV (31%) too low and the 3 recombinations 0.28 eV (22%) too high. In rev-vdW-DF2, 29 differences between them of over 0.2 eV (0.87 on average) were 58% off, and 86% had the right sign. So rev-vdW-DF2 missed our pass mark (0.2 eV and 25%, with differences under 50% off and 85% right in sign). RPBE met it. Trends between faces are barely tested. No measured case had a halogen, a precursor or a large ligand, or was on Mo or a silicide.", "A random 162 steps were searched again on PET-MAD alone, about three times as hard and from another seed. In rev-vdW-DF2 its top was over 0.1 eV lower (about 14% of a typical barrier) in 24, and that much higher in 11. Only 10 of the lower ones were converged saddles that lead to the products, and those were at most 0.5 eV lower.", "As a test of the program alone, VASP made r²SCAN+rVV10 single points on the same structures for 1099 steps of smaller fragments without spin. Its barriers differed from our DFT code's by a mean 0.004 eV (0.6% of their mean size), and by at most 0.03."], "outcome": "The top is a saddle that was converged on DFT's forces, with a negative curvature along its mode. DFT relaxations from its two sides gave the structures before and after it. Those could stop at 0.05 eV/Å, so either may be a shelf and no true minimum.", "top_above_the_reactants_eV": {"rev-vdW-DF2": 1.29, "r²SCAN+rVV10": 1.26, "optB88-vdW": 1.43, "RPBE": 1.42, "range": "0.17 eV, 13% of their mean size (0.17 eV without RPBE)"}, "top_above_the_free_molecule_eV": {"rev-vdW-DF2": -0.65, "r²SCAN+rVV10": -0.89, "optB88-vdW": -0.57, "RPBE": 0.1, "range": "0.99 eV, 179% of their mean size (0.32 eV without RPBE)", "signs": "differ, but only by RPBE's"}, "reaction_energy_eV": {"rev-vdW-DF2": 0.36, "r²SCAN+rVV10": 0.34, "optB88-vdW": 0.41, "RPBE": 0.43, "range": "0.09 eV, 23% of their mean size (0.07 eV without RPBE)", "signs": "agree"}, "rates": {"about": "By transition-state theory, at kT/h over the highest in free energy of the top and the two sides, with no tunnelling, diffusion or count of equivalent paths. Where two fragments meet, a constant is per site, and is to be multiplied by both coverages. The adsorbate's atoms vibrate harmonically on a rigid slab, with imaginary modes and those under 50 cm⁻¹ raised to that, which understates the entropy of what is loosely bound.", "°C": [200, 300, 400], "forward": {"rev-vdW-DF2_zero_point_change_to_the_top_eV": -0.19, "rev-vdW-DF2_prefactor_over_the_top_at_300_°C_per_s": "4.2e+12", "log10_rate_constant_per_s": {"rev-vdW-DF2": [0.8, 2.9, 4.4], "r²SCAN+rVV10": [1.1, 3.2, 4.6], "optB88-vdW": [-0.7, 1.7, 3.4], "RPBE": [-0.6, 1.8, 3.4], "range": [1.8, 1.5, 1.2], "range_without_RPBE": [1.8, 1.5, 1.2]}}, "backward": {"rev-vdW-DF2_zero_point_change_to_the_top_eV": -0.06, "rev-vdW-DF2_prefactor_over_the_top_at_300_°C_per_s": "2.3e+12", "log10_rate_constant_per_s": {"rev-vdW-DF2": [3.2, 4.8, 5.9], "r²SCAN+rVV10": [3.1, 4.8, 5.9], "optB88-vdW": [2.2, 4.0, 5.3], "RPBE": [2.5, 4.2, 5.5], "range": [1.0, 0.8, 0.6], "range_without_RPBE": [1.0, 0.8, 0.6]}}, "from_the_gas": {"about": "Of an ideal gas that is trapped at every collision, and then either leaves or takes this step, on 15 sites a nm².", "collisions_per_site_and_s_at_10_Pa": [15000.0, 14000.0, 13000.0], "log10_chance_per_collision": {"rev-vdW-DF2": [0.0, 0.0, 0.0], "r²SCAN+rVV10": [0.0, 0.0, 0.0], "optB88-vdW": [0.0, 0.0, -0.1], "RPBE": [-4.6, -4.5, -4.5], "range": [4.6, 4.5, 4.5], "range_without_RPBE": [0.0, 0.0, 0.1]}}}, "in_rev-vdW-DF2": {"apart": {"CH2NH*": "C to 1 Si; N to 1 Si", "CH2N*": "N to 2 Si", "H*": "H to 1 Co and 1 Si"}, "along_the_path": {"before": {"eV_against_the_top_on_the_structures_mesh": -1.2, "parting_N4–H5_Å": 1.03, "bonded": "C to 1 Co; N to 1 Co and 1 Si"}, "top": {"eV_against_the_top_on_the_structures_mesh": 0.0, "parting_N4–H5_Å": 1.54, "bonded": "C to 1 Co; N to 1 Co and 1 Si; H to 1 Co and 1 Si"}, "after": {"eV_against_the_top_on_the_structures_mesh": -0.59, "parting_N4–H5_Å": 2.78, "bonded": "C to 1 Co; N to 1 Co and 1 Si; H to 1 Si"}}, "at_the_top": {"bonds_to_the_slab_Å": {"C1–Co(s)": [2.11], "N4–Si(s)": [1.78], "N4–Co(s)": [2.04], "H5–Si(s)": [1.7], "H5–Co(s)": [1.82]}, "own_bonds_Å": {"C1–H2": 1.1, "C1–H3": 1.1, "C1–N4": 1.36}, "bader_charge_e": -1.17, "bader_charges_e": {"C1": 0.33, "H2": 0.05, "H3": 0.06, "N4": -1.41, "H5": -0.2}, "work_function_eV": {"clean": 5.09, "with_it": 4.83}, "d_band_centre_of_the_bonded_atoms_when_clean_eV": -1.17, "largest_move_of_a_slab_atom_Å": 0.17, "wavenumbers_cm-1": "834i 168 243 336 467 517 662 803 883 1000 1105 1230 1447 2972 3063", "structure_Å": "C1 0.00 0.00 2.13; H2 0.87 -0.62 2.38; H3 -0.23 0.81 2.84; N4 -1.02 -0.51 1.39; H5 -1.68 0.80 0.93; Co(s) -0.03 0.78 0.17; Si(s) -0.63 -1.62 0.05; Si(s) -2.04 2.16 -0.01"}}, "notes": ["No barrier was sought between the gas and its adsorbed state."], "run_times": ["a search for a fragment's poses with the learned potential PET-MAD (95 atoms): 292 s on 16 vCPUs (AMD EPYC).", "a search for a step's saddles with the learned potential PET-MAD (95 atoms): 873 s on 16 vCPUs (Intel Xeon).", "rev-vdW-DF2 search for a saddle and its ends in our DFT code, with the learned potential PET-MAD choosing the steps, 2 runs (95 atoms): 785 to 1,346 s each on 16 vCPUs (AMD EPYC, Intel Xeon).", "rev-vdW-DF2 relaxation of a slab in our DFT code (90 atoms): 25 s on 16 vCPUs (AMD EPYC).", "rev-vdW-DF2 single point on a slab in our DFT code, with a search for lower electronic states, 3 runs (90 to 95 atoms): 28 to 307 s each on 16 vCPUs (AMD EPYC).", "r²SCAN+rVV10 single point on a slab in our DFT code, with a search for lower electronic states, 2 runs (90 to 95 atoms): 108 to 234 s each on 16 vCPUs (AMD EPYC, Intel Xeon).", "optB88-vdW single point on a slab in our DFT code, with a search for lower electronic states, 2 runs (90 to 95 atoms): 46 to 154 s each on 16 vCPUs (Intel Xeon).", "RPBE single point on a slab in our DFT code, with a search for lower electronic states, 2 runs (90 to 95 atoms): 50 to 152 s each on 16 vCPUs (Intel Xeon).", "searches for saddles and their ends with a learned potential, and not DFT (95 atoms): 12 s on one shared H100.", "rev-vdW-DF2 force constants of an adsorbate by finite differences in our DFT code (95 atoms): 480 s on 16 vCPUs (AMD EPYC)."]}